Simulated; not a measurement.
{"material": "amorphous Hf₅₁Al₃₃Ta₁₆ oxide", "family": "amorphous high-κ oxides", "design": {"base": "Hf", "second": "Al", "second_percent": 33, "third": "Ta", "third_percent": 16, "fourth": null, "fourth_percent": 0, "nitrogen": 0}, "nominal_atomic_percent": {"Al": 11.32, "Hf": 17.5, "O": 65.69, "Ta": 5.49}, "method": "One cell of this glass, which learned potentials quenched from the melt and DFT then relaxed. One cell's values scatter about the glass's. Springs kept the hot anions from pairing. So fast a quench leaves more disorder than a real glass has, and the composition may really crystallise or unmix. VASP then calculated the cells in r²SCAN+rVV10 at one k-point, without spin. A cell counts as relaxed if no force is over 0.15 eV/Å. A learned potential proposes how the ions follow a strain or a field, and directions in which it slides are pinned. That can leave one cell's modulus a fifth too high. The moduli are Voigt's averages, an upper bound. Neighbours are counted within 1.32 times the cation's usual distance to its three nearest anions, and their means are over the cations. The mean bond length averages each kind of bond's median. The formation energy is from the elements' crystals and molecules, whose runs had their own cutoff and k-meshes, with no correction. The electrons' responses are plain r²SCAN's. The spectrum is of independent electrons on a finer mesh, with the empty bands raised by HSE06's shift. Tauc's line is fitted where α is 30,000 to 200,000 per cm, and no gap is given where it ends well below the cells' lowest transitions. The index is at 633 nm, from ε∞ in a finite field, with that spectrum's dispersion.", "check_against_measurements": {"summary": "Against measurements on dense films and bulk glasses of oxides and oxynitrides, this method's mean error, and its root-mean-square error in a change, were: density 1% low and 5% (45 cases); Young's modulus 18% low and 21% (29 cases); index 1% high and 3% (34 cases); dielectric constant κ 3% low and 37% (76 cases); Tauc gap 13% low and 23% (31 cases, and 1 with no value). Over amorphous materials of all sorts, they were 1% high and 2% for 50 bond lengths, and 1% high and 13% for 53 coordination numbers. No formation energy or thermal conductivity was compared.", "properties": {"density": {"bar": "met", "least_change_taken_as_resolved": "12%"}, "Young's modulus": {"bar": "missed, with an error in a change of 21% (23% among films), against a bar of 11% and 64% for predicting no change", "least_change_taken_as_resolved": "26%"}, "refractive index": {"bar": "missed, with an error in a change of 4.1% among films, against a bar of 3.5% and 19% for predicting no change", "least_change_taken_as_resolved": "7%"}, "dielectric constant κ": {"bar": "missed, with an error in a change of 37% (45% among films), against a bar of 15% and 90% for predicting no change", "least_change_taken_as_resolved": "57%"}, "Tauc gap": {"bar": "missed, with an error in a change of 23%, against a bar of 9% and 39% for predicting no change", "least_change_taken_as_resolved": "26%"}, "mean bond length": {"bar": "missed, with an error in a change of 2.7% among films, against a bar of 2% and 22% for predicting no change", "least_change_taken_as_resolved": "4%"}, "mean coordination number": {"bar": "missed, with an error in a change of 13% (15% among films), against a bar of 10% and 69% for predicting no change", "least_change_taken_as_resolved": "17%"}}}, "atoms_in_the_cell": {"Al": 11, "Hf": 17, "O": 63, "Ta": 5}, "density_g_per_cm3": 7.548, "youngs_modulus_gpa": 143.33, "mean_coordination": 5.576, "mean_bond_length_angstrom": 2.0, "formation_energy_ev_per_atom": -3.447, "static_dielectric_constant": 15.36, "refractive_index": 1.988, "tauc_gap_ev": 4.998, "bulk_modulus_gpa": 130.087, "shear_modulus_gpa": 54.441, "electronic_dielectric_constant": 3.844, "hse06_gap_between_levels_at_gamma_ev": 4.922, "failures": [], "structure_from_the_learned_potential": {"cubic_cell_side_angstrom": 10.523, "positions_angstrom": {"Al": [[4.803, 9.195, 6.104], [6.192, 8.89, 10.2], [3.17, 7.946, 8.988], [4.83, 5.194, 9.056], [5.509, 2.925, 7.181], [6.016, 7.03, 7.583], [10.43, 4.235, 1.966], [0.734, 6.477, 3.699], [7.139, 4.368, 1.49], [4.034, 6.419, 4.964], [10.142, 2.342, 8.134]], "Hf": [[6.336, 3.925, 4.538], [3.462, 0.565, 3.471], [2.176, 0.383, 6.947], [6.893, 0.742, 4.695], [2.674, 3.969, 4.058], [4.303, 3.518, 1.213], [1.684, 1.67, 0.258], [7.333, 1.71, 9.857], [1.201, 5.209, 9.659], [9.134, 1.796, 2.571], [8.4, 7.127, 4.594], [8.994, 6.922, 0.549], [0.432, 8.091, 6.966], [3.547, 6.749, 1.49], [4.4, 0.548, 9.251], [9.687, 10.023, 10.141], [7.991, 9.492, 7.321]], "O": [[1.04, 9.621, 5.816], [8.719, 3.76, 1.98], [7.692, 6.769, 6.763], [6.38, 3.221, 0.321], [9.253, 5.94, 9.126], [2.239, 3.757, 10.488], [3.655, 2.56, 3.006], [5.573, 0.178, 3.112], [4.073, 9.311, 4.526], [8.623, 0.887, 0.828], [4.422, 4.68, 4.934], [6.132, 0.157, 10.396], [8.43, 0.699, 6.104], [7.572, 2.449, 3.817], [1.291, 6.268, 7.732], [0.359, 2.587, 1.577], [7.437, 5.482, 4.333], [4.966, 7.402, 6.112], [10.29, 8.49, 0.957], [6.525, 5.629, 8.705], [2.277, 6.06, 4.935], [2.52, 1.213, 8.771], [10.471, 1.749, 4.11], [5.496, 8.022, 1.161], [2.751, 1.131, 5.189], [2.083, 8.823, 7.904], [1.767, 3.569, 5.803], [1.205, 10.141, 0.145], [4.514, 6.996, 3.36], [4.334, 6.754, 8.4], [10.518, 1.466, 9.593], [5.901, 1.682, 8.37], [0.253, 1.279, 6.829], [5.776, 4.106, 2.567], [8.576, 0.102, 3.655], [6.45, 9.707, 5.968], [10.496, 6.646, 5.432], [0.616, 3.882, 8.16], [4.543, 5.324, 0.254], [9.428, 4.548, 6.402], [9.589, 6.819, 3.014], [3.132, 4.96, 2.29], [0.39, 9.596, 3.454], [9.779, 8.808, 8.377], [6.45, 8.563, 8.383], [0.731, 4.677, 3.463], [1.729, 7.294, 2.451], [4.365, 3.857, 8.098], [4.137, 10.309, 7.262], [6.977, 8.272, 3.683], [7.436, 5.985, 1.065], [9.204, 8.809, 5.784], [3.838, 1.698, 0.392], [4.236, 9.124, 9.745], [6.785, 4.061, 6.647], [3.37, 9.108, 2.09], [5.59, 2.113, 5.556], [8.34, 0.321, 8.737], [8.516, 3.148, 8.601], [2.363, 6.901, 10.228], [0.067, 5.459, 0.737], [1.959, 0.649, 2.18], [7.987, 8.601, 10.501]], "Ta": [[1.349, 9.227, 1.936], [5.355, 8.722, 2.928], [10.062, 0.221, 5.062], [8.157, 4.99, 7.829], [0.743, 4.953, 6.416]]}}, "structure_relaxed_by_dft": {"cubic_cell_side_angstrom": 10.488, "positions_angstrom": {"Al": [[4.786, 9.149, 6.083], [6.172, 8.857, 10.18], [3.147, 7.921, 8.968], [4.802, 5.172, 9.024], [5.487, 2.908, 7.15], [5.995, 7.006, 7.569], [10.394, 4.225, 1.979], [0.741, 6.448, 3.681], [7.104, 4.366, 1.486], [4.019, 6.368, 4.956], [10.098, 2.337, 8.101]], "Hf": [[6.318, 3.905, 4.519], [3.459, 0.55, 3.433], [2.178, 0.404, 6.908], [6.873, 0.723, 4.682], [2.673, 3.896, 4.052], [4.289, 3.5, 1.201], [1.674, 1.677, 0.237], [7.312, 1.701, 9.838], [1.152, 5.213, 9.612], [9.1, 1.795, 2.564], [8.39, 7.111, 4.579], [8.973, 6.898, 0.635], [0.436, 8.068, 6.937], [3.53, 6.709, 1.491], [4.385, 0.542, 9.216], [9.652, 9.979, 10.099], [7.963, 9.445, 7.305]], "O": [[1.055, 9.593, 5.788], [8.681, 3.763, 1.98], [7.691, 6.785, 6.76], [6.342, 3.224, 0.314], [9.269, 5.903, 9.124], [2.21, 3.758, 10.437], [3.682, 2.528, 2.975], [5.567, 0.164, 3.09], [4.066, 9.287, 4.51], [8.596, 0.88, 0.827], [4.401, 4.634, 4.923], [6.106, 0.157, 10.376], [8.391, 0.702, 6.089], [7.532, 2.432, 3.785], [1.29, 6.257, 7.692], [0.351, 2.584, 1.57], [7.4, 5.485, 4.341], [4.959, 7.359, 6.088], [10.256, 8.478, 0.97], [6.502, 5.61, 8.678], [2.262, 6.02, 4.937], [2.511, 1.227, 8.727], [10.432, 1.777, 4.107], [5.473, 7.973, 1.151], [2.728, 1.159, 5.133], [2.078, 8.801, 7.875], [1.792, 3.535, 5.816], [1.216, 10.098, 0.115], [4.494, 6.965, 3.362], [4.31, 6.733, 8.376], [10.475, 1.46, 9.553], [5.882, 1.678, 8.346], [0.243, 1.269, 6.804], [5.748, 4.11, 2.564], [8.552, 0.097, 3.639], [6.432, 9.65, 5.946], [10.459, 6.644, 5.381], [0.6, 3.872, 8.114], [4.514, 5.316, 0.253], [9.388, 4.559, 6.354], [9.553, 6.774, 2.961], [3.113, 4.925, 2.304], [0.396, 9.579, 3.45], [9.749, 8.778, 8.35], [6.419, 8.538, 8.372], [0.722, 4.646, 3.486], [1.731, 7.27, 2.454], [4.34, 3.844, 8.055], [4.127, 10.282, 7.223], [6.992, 8.256, 3.657], [7.373, 5.983, 1.061], [9.186, 8.791, 5.761], [3.819, 1.685, 0.385], [4.216, 9.089, 9.723], [6.768, 4.047, 6.633], [3.369, 9.081, 2.084], [5.571, 2.098, 5.533], [8.303, 0.321, 8.705], [8.488, 3.135, 8.572], [2.332, 6.885, 10.203], [0.078, 5.452, 0.768], [1.946, 0.652, 2.148], [7.965, 8.576, 0.004]], "Ta": [[1.348, 9.205, 1.917], [5.351, 8.679, 2.915], [10.035, 0.229, 5.046], [8.144, 4.982, 7.803], [0.758, 4.939, 6.367]]}}, "run_times": ["melt and quench on the learned potential PET-MAD-S 1.6 (with VASP's single points, to correct its pressure), 6 runs (96 to 102 atoms): 4,691 to 6,670 s each on 4 vCPUs (AMD EPYC).", "r²SCAN+rVV10 relaxation in VASP, 6 runs (96 to 102 atoms): 321 to 570 s each on 16 vCPUs (AMD EPYC, Intel Xeon).", "r²SCAN response to a field in VASP, 4 runs (96 to 102 atoms): 928 to 1,344 s each on 16 vCPUs (AMD EPYC, Intel Xeon).", "r²SCAN+rVV10 force constants in VASP, 4 runs (96 to 102 atoms): 409 to 651 s each on 16 vCPUs (AMD EPYC, Intel Xeon).", "r²SCAN+rVV10 elastic constants in VASP, 6 runs (96 to 102 atoms): 895 to 1,391 s each on 16 vCPUs (AMD EPYC, Intel Xeon).", "HSE06 levels in VASP, 4 runs (96 to 102 atoms): 166 to 297 s each on 16 vCPUs (AMD EPYC, Intel Xeon).", "r²SCAN optical spectrum in VASP, 4 runs (96 to 102 atoms): 485 to 657 s each on 16 vCPUs (AMD EPYC, Intel Xeon)."]}